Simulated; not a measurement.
{"formula": "Mo9Se11", "space_group": "Cmcm", "property": "lattice thermal conductivity", "of": {"temperature_K": 300}, "method": {"name": "harmonic phonons by finite displacements in r²SCAN", "program": "Our DFT code for the forces and phonopy 4.13 for the interpolation, with our own scripts for the force constants and sums", "known_error": "In our tests of r²SCAN, 11 of 136 crystals with a measured structure had an imaginary mode, and in 7 crystals whose lowest mode was at 20i to 73i cm⁻¹, VASP's lay within 9 cm⁻¹ of it."}, "notes": ["The electrons are smeared by 0.15 eV, which weakens any anomaly that comes from the Fermi surface.", "The k-points can move a metal's low modes far: in our tests a denser mesh raised one by half in one metal, and made a large imaginary one real in another.", "The spectrum is that of this magnetic state, and weak moments that the real metal lacks could hide an instability.", "The remaining notes are on the crystal's structure and ground state.", "A real form can lie above another if it is made at high pressure or temperature. DFT can also misrank two forms, as r²SCAN puts rutile above anatase, and hcp Co above bcc."], "caution": "Some of these results are doubtful; see the notes after them.", "structure": {"cell": {"a": 12.064, "b": 13.185, "c": 11.221}, "sites": [["Mo", "4c", 0, 0.1462, 0.25], ["Mo", "8f", 0, 0.3202, 0.13], ["Mo", "8g", 0.1881, 0.3788, 0.25], ["Mo", "16h", 0.1898, 0.2071, 0.1302], ["Se", "4c", 0, 0.4879, 0.25], ["Se", "8f", 0, 0.1495, 0.019], ["Se", "8g", 0.1442, 0.763, 0.25], ["Se", "8g", 0.1779, 0.0395, 0.25], ["Se", "16h", 0.1735, 0.3803, 0.0195]], "relaxed_in": "r²SCAN", "starting_structure": "a calculated one from the Materials Project"}, "values": {"conductivity_W_per_m_K": null}, "ground_state": {"method": "r²SCAN", "program": "our DFT code", "energy_above_hull_meV_per_atom": 60, "magnetic_order": "antiferromagnetic", "kind_of_order_is_decided_in_this_method": false}, "notes_on_the_results": {"notes": ["No conductivity was calculated, since the Boltzmann equation needs every phonon to be real.", "The imaginary modes weren't calculated again with more k-points, although too few can make one where the bands are steep.", "There are imaginary modes at 6 of the 6 wavevectors that were calculated. The lowest calculated mode is 79i cm⁻¹ at Γ. It has 52% of its kinetic energy on Se and 48% on Mo. Se moves furthest. So in r²SCAN the crystal would distort at 0 K, but that functional can invent such a mode in a magnetic metal. In our test it gave a stable ferromagnet (hcp Co) a mode of about 250i cm⁻¹ in two codes, where PBEsol has a real one at 266 cm⁻¹.", "The remaining notes are on the crystal's structure and ground state.", "Another structure of this formula, a measured one (COD 4327371) in space group P6_3/m, lies 8 meV per atom below the crystal.", "The magnetic order is undecided, since the lowest states are too close to rank with confidence. DFT often gives a metal weak moments that the real one lacks, so this one's may not be real."]}, "run_times": {"this_property": ["Our DFT code, r²SCAN single point, 154 runs (spin-polarised): from 6.8 min (40 atoms, 64 k-points) to 48 min (80 atoms, 32 k-points) on 16 vCPUs, summing to 57 h.", "phonopy, phonon spectrum and thermal properties from given force constants (40 atoms): 3 s on 4 vCPUs (Intel Xeon).", "phonopy, phonon density of states from given force constants (40 atoms): 2 s on 4 vCPUs (Intel Xeon).", "Together these used 913 vCPU-hours."]}}